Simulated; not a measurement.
{"material": "amorphous WO₃", "defect": "interstitial Li", "method": "These results are calculated by density functional theory, in the hybrid HSE06 unless a key names another functional. The film is modelled by 6 periodic cells, with no surface, which were chosen from 7 for a low energy and a wide gap. First the learned potential PET-MAD-S 1.6 quenched them from the melt at about 70 K/ps, with springs to keep hot anions from pairing. r²SCAN then aged each by keeping whichever of over 100 local disturbances lowered it, and r²SCAN+rVV10 relaxed it to zero stress. Plain r²SCAN then relaxed its atoms once more. Each site is a random hollow of a cell. The film only relaxes about the defect, and isn't melted or annealed with it, so an impurity that was there during growth may be bonded otherwise. The search can move the defect by a bond or more, and to another place at each charge. Our plane-wave PAW DFT code relaxed each charge at fixed volume and spin, first in r²SCAN (500 eV) from distorted starts and from the neighbouring charges' structures, and then in HSE06 (450 eV) from the best of those, at Γ. Spin–orbit coupling and zero-point motion are left out. Charged cells have Kumagai and Oba's correction, and vertical levels that of Gake et al., both in our own code, with the film's dielectric constants from perturbation theory in r²SCAN, at Γ in one to three of its cells.", "known_error": "In our tests, mostly on vacancies, H and main-group guests in oxides and nitrides, a site's thermodynamic level in HSE06 moved by 0.05 eV in VASP at the same structures (root mean square), by 0.2 in a cell four times as large, and by 0.2 with 60% more starts, which moved a mean of six sites by 0.1. Most hardly moved, and a few by 1 eV or more. Those starts moved HSE06's vertical levels by 0.4 eV, and formation energies in both HSE06 and r²SCAN by 0.2, apart from two sites in Si₃N₄. Where we compared them, HSE06's gaps of such cells lay from about 1.5 eV under measured ones (SiO₂ and AlN) to about 1 over (Nb₂O₅), so whether a level near an edge is in a real film's gap isn't settled.", "check_against_measurements": "In HSE06, eleven vertical levels in amorphous oxides were 0.9 eV from measured absorption, photoemission and detrapping energies (root mean square), which misses our bar of 0.6, though an absorption also has the attraction that these leave out. The error in a change was 1.2 eV, against 2.1 for predicting none. HSE06's thermodynamic levels in two silicate glasses failed against redox potentials in melts: under 80% of pairs were in order, and changes were worse than predicting none. A melt compensates each charge and these cells don't, and the errors follow the defect's charge, by about 1 eV for each unit.", "definitions": "A level is the Fermi level at which two relaxed charges are equal in energy, whatever barrier lies between them. A vertical level keeps the atoms of its first charge, and has no attraction between electron and hole. Each method's edges are its own highest filled and lowest empty levels of the same cell with nothing added. They can be tail states, and they and the film's own traps can lie on the miscoordinated atoms that a fast quench leaves. U is the level at which a charge gains an electron less that at which it loses one. It is given only at sites where every carrier is on or beside the defect, and the spin on the Li changes in both steps with no bond between anions made or broken, so its mean needn't be the difference of the mean levels. A carrier counts as spread if under about half of it lies in a sphere of 15 atoms' volume. So small a cell can't hold a shallow, hydrogen-like state. A state with no unpaired electron is spin-restricted. Each method has its own state of each charge, which is the lowest that it found, except that one with a spread carrier has to be 0.7 eV lower to count, and one with a carrier trapped elsewhere 0.5 eV. Charges that weren't tried can be lower, as the film itself can trap further carriers. A bond is any contact within 0.45 Å of the covalent radii's sum that no third atom bridges at over 80°. Formation energies have the Fermi level at the method's own valence edge, and exchange atoms with bcc Li. They leave out what the glass itself gained, where undoing the defect shows a gain. If the Li held all the change, its formal valence would be the charge. An atom's spin or share is that in its Voronoi cell.", "charges_tried": ["+1", "0"], "site": "3 of 6", "place_angstrom": [11.05, 12.06, 11.96], "the_host_cells_atoms_by_number_of_bonds_in_r2scan": {"O": {"1": 17, "2": 60, "3": 4}, "W": {"5": 13, "6": 14}}, "structure_before_relaxing_made_from_the_r2scan_host": {"lattice_angstrom": [[13.076, 2.743, 0.456], [2.852, 10.944, 2.184], [0.395, 2.059, 14.539]], "positions_angstrom": {"O1": [8.55, 12.13, 15.22], "O2": [10.51, 5.98, 4.17], "O3": [5.85, 3.83, 6.12], "O4": [2.91, 10.72, 3.11], "O5": [12.76, 9.62, 3.88], "O6": [4.72, 9.64, 12.73], "O7": [7.08, 9.39, 11.33], "O8": [12.87, 6.83, 3.3], "O9": [10.05, 4.89, 6.62], "O10": [13.39, 7.77, 11.85], "O11": [3.62, 7.99, 7.64], "O12": [4.78, 4.95, 12.53], "O13": [14.14, 7.93, 5.31], "O14": [7.73, 2.81, 4.44], "O15": [4.32, 8.75, 2.22], "O16": [5.36, 11.27, 7.78], "O17": [4.28, 4.92, 7.91], "O18": [10.1, 7.51, 7.58], "O19": [7.68, 4.61, 8.01], "O20": [5.98, 8.4, 14.82], "O21": [10.49, 11.22, 4.57], "O22": [10.87, 10.92, 14.27], "O23": [13.02, 7.49, 15.55], "O24": [7.53, 10.27, 8.55], "O25": [6.2, 11.68, 1.29], "O26": [10.71, 8.49, 5.16], "O27": [15.04, 8.64, 7.47], "O28": [14.76, 5.8, 6.96], "O29": [2.77, 11.97, 0.78], "O30": [8.43, 6.86, 5.55], "O31": [8.42, 12.11, 6.99], "O32": [10.35, 10.4, 7.93], "O33": [9.4, 5.57, 13.91], "O34": [11.16, 7.65, 13.64], "O35": [6.84, 6.98, 10.2], "O36": [11.23, 9.99, 1.83], "O37": [4.05, 6.64, 10.38], "O38": [4.61, 10.13, 0.04], "O39": [5.66, 3.57, 2.86], "O40": [11.34, 9.56, 16.38], "O41": [10.44, 7.19, 16.1], "O42": [0.83, 9.67, 4.92], "O43": [7.0, 10.67, 13.68], "O44": [9.21, 9.17, 3.04], "O45": [5.45, 9.0, 9.21], "O46": [8.83, 9.38, 15.59], "O47": [13.3, 12.42, 14.07], "O48": [3.81, 6.3, 5.14], "O49": [15.44, 7.12, 3.03], "O50": [1.76, 12.27, 4.91], "O51": [2.87, 2.23, 1.25], "O52": [5.73, 6.54, 6.66], "O53": [5.84, 4.56, 9.98], "O54": [6.24, 2.3, 8.39], "O55": [7.56, 7.81, 7.87], "O56": [4.88, 6.03, 2.67], "O57": [3.48, 8.89, 4.68], "O58": [11.6, 9.11, 10.33], "O59": [13.94, 6.94, 9.09], "O60": [14.42, 9.64, 10.0], "O61": [1.92, 9.33, 0.82], "O62": [5.92, 7.24, 12.45], "O63": [7.08, 13.35, 13.02], "O64": [12.45, 8.51, 8.16], "O65": [5.74, 9.25, 6.57], "O66": [8.31, 8.07, 13.43], "O67": [9.14, 8.62, 9.79], "O68": [13.09, 9.58, 13.94], "O69": [2.41, 6.97, 3.1], "O70": [7.97, 9.53, 5.87], "O71": [7.37, 4.7, 1.19], "O72": [2.16, 5.14, 13.46], "O73": [14.06, 10.79, 16.21], "O74": [3.77, 3.1, 4.56], "O75": [3.19, 10.45, 9.34], "O76": [5.96, 7.81, 4.36], "O77": [6.43, 11.79, 5.38], "O78": [2.98, 10.42, 6.64], "O79": [14.33, 4.87, 4.31], "O80": [12.19, 6.49, 6.43], "O81": [4.96, 5.92, 14.9], "W82": [13.32, 8.36, 10.1], "W83": [6.05, 2.9, 4.58], "W84": [6.25, 8.97, 13.02], "W85": [6.11, 3.97, 8.11], "W86": [6.86, 12.35, 14.35], "W87": [5.43, 5.96, 11.06], "W88": [10.3, 6.44, 6.01], "W89": [4.3, 7.65, 3.67], "W90": [3.29, 2.5, -0.5], "W91": [7.25, 8.71, 9.65], "W92": [13.79, 7.16, 7.08], "W93": [2.29, 10.52, 4.94], "W94": [5.59, 4.89, 1.45], "W95": [12.93, 7.74, 13.76], "W96": [9.77, 10.81, 15.77], "W97": [3.7, 6.34, 6.94], "W98": [1.13, 5.73, 3.07], "W99": [10.63, 8.91, 8.68], "W100": [15.82, 5.36, 3.66], "W101": [10.87, 9.71, 3.89], "W102": [6.96, 7.74, 6.19], "W103": [11.5, 5.9, 2.62], "W104": [9.32, 7.13, 14.56], "W105": [7.03, 10.77, 6.8], "W106": [12.69, 11.17, 15.01], "W107": [3.22, 10.26, 1.34], "W108": [4.17, 9.89, 8.09], "Li109": [11.05, 12.06, 11.96]}}, "gap_in_hse06_ev": 3.6, "gap_in_r2scan_ev": 2.44, "levels": [{"charges": "+1/0", "above_valence_edge_in_hse06_ev": 3.19, "below_conduction_edge_in_hse06_ev": 0.41, "above_valence_edge_in_r2scan_ev": 2.3, "notes_on_hse06": ["Here a carrier lies mainly on the film's atoms beyond the defect's first neighbours at charge 0, in a trap that the film has anyway or that the defect made."]}], "states_in_hse06": [{"charge": "+1", "unpaired_electrons": 0, "lowest_of_the_charges_tried_at_fermi_levels": "below 3.19 eV", "formation_energy_in_r2scan_ev": -5.24, "correction_included_in_hse06_ev": 0.11, "bonds_of_the_added_Li": "O at 1.88, O at 1.97, O at 2.14 Å", "unpaired_electrons_tried_in_either_method": [0], "starts": {"HSE06": 1, "r²SCAN": 10}, "largest_force_ev_per_angstrom": 0.022, "relaxed_positions_of_atoms_that_moved_over_0.15_angstrom": {"O1": [8.6, 12.06, 15.06], "O4": [2.74, 10.67, 3.08], "O6": [4.64, 9.69, 12.56], "O9": [9.91, 5.21, 6.79], "O15": [4.15, 8.73, 2.14], "O17": [4.47, 4.97, 7.89], "O18": [10.09, 7.87, 7.48], "O19": [7.71, 3.94, 8.14], "O20": [5.94, 8.33, 14.67], "O21": [10.53, 11.27, 4.39], "O22": [11.01, 10.88, 14.2], "O25": [6.35, 11.63, 1.35], "O26": [10.69, 8.55, 5.02], "O27": [15.15, 8.55, 7.53], "O30": [8.42, 7.03, 5.47], "O32": [10.43, 10.63, 8.26], "O37": [4.04, 6.45, 10.35], "O43": [6.86, 10.64, 13.73], "O44": [9.25, 9.21, 2.89], "O46": [9.02, 9.34, 15.4], "O47": [13.48, 12.39, 14.03], "O52": [5.82, 6.64, 6.58], "O54": [5.71, 2.04, 8.38], "O62": [5.79, 7.28, 12.33], "O66": [8.26, 8.02, 13.29], "O80": [12.14, 6.64, 6.5], "W84": [6.16, 9.02, 12.79], "W85": [6.04, 3.72, 8.15], "W88": [10.26, 6.66, 6.04], "W89": [3.97, 7.57, 3.52], "W91": [7.24, 8.45, 9.44], "W96": [9.86, 10.84, 15.64], "W98": [0.91, 5.46, 3.14], "W99": [10.64, 9.06, 8.8], "W102": [6.82, 7.86, 5.8], "W103": [11.29, 5.78, 2.6], "W106": [12.84, 11.14, 14.94], "Li109": [7.82, 11.27, 10.36]}}, {"charge": "0", "unpaired_electrons": 1, "carriers": "some trapped elsewhere in the film", "lowest_of_the_charges_tried_at_fermi_levels": "above 3.19 eV", "formation_energy_in_r2scan_ev": -2.94, "bonds_of_the_added_Li": "O at 1.88, O at 1.96, O at 2.15 Å", "atoms_with_most_spin": [{"atom": "W88", "spin": 0.51, "from_the_added_atom_angstrom": 6.8, "bonds": "O at 1.67, O at 1.94, O at 1.97, O at 1.99, O at 2.00, O at 2.22 Å"}, {"atom": "W103", "spin": 0.12, "from_the_added_atom_angstrom": 8.5, "bonds": "O at 1.78, O at 1.82, O at 1.84, O at 1.96, O at 2.04, O at 2.06 Å"}], "unpaired_electrons_tried_in_either_method": [1], "starts": {"HSE06": 2, "r²SCAN": 21}, "largest_force_ev_per_angstrom": 0.02, "relaxed_positions_of_atoms_that_moved_over_0.15_angstrom": {"O1": [8.59, 12.06, 15.08], "O4": [2.74, 10.67, 3.09], "O6": [4.65, 9.7, 12.58], "O9": [9.95, 5.1, 6.69], "O15": [4.15, 8.73, 2.15], "O17": [4.45, 4.96, 7.9], "O18": [10.1, 7.84, 7.52], "O19": [7.69, 3.98, 8.13], "O20": [5.92, 8.33, 14.68], "O21": [10.53, 11.26, 4.41], "O25": [6.34, 11.63, 1.34], "O30": [8.37, 7.0, 5.47], "O32": [10.43, 10.61, 8.2], "O37": [4.04, 6.46, 10.36], "O42": [0.79, 9.71, 5.06], "O43": [6.87, 10.63, 13.75], "O46": [9.01, 9.34, 15.42], "O47": [13.46, 12.38, 14.03], "O54": [5.72, 2.05, 8.38], "O58": [11.56, 9.06, 10.47], "O62": [5.79, 7.28, 12.34], "O64": [12.49, 8.67, 8.28], "O80": [12.16, 6.61, 6.57], "W84": [6.17, 9.02, 12.8], "W85": [6.03, 3.74, 8.14], "W88": [10.25, 6.6, 6.03], "W89": [3.98, 7.57, 3.53], "W91": [7.27, 8.46, 9.45], "W98": [0.92, 5.45, 3.14], "W99": [10.65, 9.04, 8.76], "W102": [6.82, 7.84, 5.82], "W103": [11.3, 5.79, 2.58], "Li109": [7.84, 11.27, 10.35]}}]}